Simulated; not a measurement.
{"formula": "AuRhO2", "space_group": "P6_3/mmc", "property": "band gap under pressure", "method": {"name": "r²SCAN, from cells of slightly less and more volume with the shape and atoms relaxed, at 0 K", "program": "dft", "known_error": "In our tests of r²SCAN on nine mostly stiff crystals without moments, the gap's dE/d ln V was on average 1.0 eV from the measured one and its dE/dP 7 meV per GPa, though a soft crystal's error per GPa can be many times that."}, "notes": ["The slopes leave out spin–orbit coupling, which can change them."], "caution": "Some of these results are doubtful; see the notes after them.", "structure": {"cell": {"a": 3.096, "c": 12.243}, "sites": [["Au", "2c", "1/3", "2/3", 0.25], ["Rh", "2a", 0, 0, 0], ["O", "4f", "1/3", "2/3", 0.0815]], "relaxed_in": "r²SCAN", "starting_structure": "a calculated one from the Alexandria database"}, "values": {"gap_slope_with_pressure_meV_per_GPa": 1.9, "gap_slope_with_log_volume_eV": -0.34, "least_direct_gap_slope_with_log_volume_eV": -0.79, "hydrostatic_bulk_modulus_GPa": 182}, "ground_state": {"method": "r²SCAN", "program": "dft", "energy_above_hull_meV_per_atom": 58, "band_gap_eV": 0.72, "band_gap_with_spin_orbit_eV": 0.66, "magnetic_order": "none"}, "notes_on_the_results": {"notes": ["With 2% less and more volume (steps of 0.02 in ln V), and the shape and atoms relaxed, the pressure changes by +3.81 and −3.48 GPa, which is a bulk modulus of 182 GPa. Each 1% of volume changes a by 0.44% and c by 0.11%.", "The r²SCAN gap changes by +7 meV when squeezed and by −7 meV when stretched, so dE/d ln V is −0.34 eV and dE/dP is 1.9 meV per GPa.", "The least direct gap changes by +16 meV when squeezed and by −16 meV when stretched, so its dE/d ln V is −0.79 eV and its dE/dP is 4.3 meV per GPa.", "A slope of under 1 eV in the volume is within the method's error, so even its sign is unsure.", "The remaining notes are on the crystal's structure and ground state.", "In our tests on compounds of Rh, Ir, Pd, Pt or Au with oxygen or a halogen, so narrow a gap in r²SCAN was typically 45 to 65% narrower than HSE06's, which may itself be too wide."]}, "run_times": {"this_property": ["r²SCAN relaxation in a fixed cell, 5 runs (8 atoms, 432 k-points): from 6 s (1 step) to 10 s (3 steps) on 4 vCPUs (AMD EPYC), summing to 39 s.", "r²SCAN single point with band energies, 3 runs (8 atoms, 300 k-points): from 8 s (bands at 51 k-points) to 9 s (bands at 49 k-points) on 4 vCPUs (AMD EPYC), summing to 25 s.", "Together these used 4.3 vCPU-minutes."]}}